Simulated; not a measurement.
{"what": "Modifying a surface, as before an etch: added F, on bare W(100)", "coverage": "1 F atom in the cell, which is 1.3 per nm², or 1/8 for each (1×1) cell of the unreconstructed face", "series": "The coverage changes, through 1, 2, 4, 6, 8, 12, 16 and 24 in the cell.", "method": "Plane-wave PAW DFT in our DFT code, with a smooth cutoff centred on 570 eV, a shifted 4×4 mesh, a dipole correction, and Gaussian smearing of 0.2 eV, extrapolated to zero. Slabs and gases were relaxed in r²SCAN+rVV10. RPBE and rev-vdW-DF2 are single points on the r²SCAN+rVV10 structures and lattice, and of those only rev-vdW-DF2 has dispersion. The cell keeps the untreated lattice, so a modified layer can be strained. Energies have no zero-point, thermal or spin–orbit terms, and none is a barrier. Each slab's energy had a search for lower electronic states, spin-polarised ones included. Each gas is the lowest of a few shapes, in each functional's own lowest spin, which needn't be the measured ground state.", "starting_surface": "W₅₆, over 80.0 Å². The slab was cut from the bulk crystal, with 7 atomic layers. The lowest 2 are held at the bulk's places.", "search": "Basin hopping with short anneals, on the learned potentials PET-MAD-XS and PET-MAD-S (1.6), which have no spin, tried 4,912 structures, with the added atoms on the surface, in its bonds and beneath it. The lowest structures on like materials were also tried here, first on a learned potential. The surface's own atoms could move, but none was added or lost. A structure didn't count if a molecule had come off, if two like added atoms had bonded, if one lay among the held atoms, or if it stood over 6 Å above the starting top. DFT calculated 7 of them and relaxed 3, with PET-MAD-S choosing the optimiser's steps. The lowest in this cell needn't be the real surface's form, nor one that it can reach.", "known_errors": "This kind's check against measurements passed for structures, and missed for energies and levels. In r²SCAN+rVV10, 25 bond lengths of adatoms on metals, Si and Ge were off by a mean 1.3% (0.03 Å), and the commonest site was right in all 30 layers, though for I on Ni(100) the lowest structure was a rebuilt one, and not the measured overlayer. It overbound H, O, Cl and I on metals by a mean 12% of the bond to the free atom (0.41 eV in 14 cases, against a mark of 8%), and by 28% in the four with a halogen. On those 14, rev-vdW-DF2 erred by 12% and RPBE by 5%. They take the lowest calculated coverage, which can be below the measured one. In r²SCAN+rVV10, eight changes of a work function, ionisation energy or electron affinity were off by a mean 38% (0.51 eV, against a mark of 25%), and 11 of 12 measured signs were right. The largest error was 87% (2.6 eV), for O on diamond, where the search found a rebuilt layer that the real surface needn't have. Against nine measured enthalpies of reactions among main-group gases, the bare electronic energies were off by a mean 2% (0.16 eV) in r²SCAN+rVV10, 8% in RPBE, 5% in rev-vdW-DF2 and 2% in HSE06. Against four of tungsten's fluorides, which also lack spin–orbit coupling, r²SCAN+rVV10 overbound by a mean 7% (0.9 eV). Removal energies haven't been checked against measurements, and aren't etch rates. They can jump by several eV between coverages, with how well the hole heals. Of about 1,600 whose remaining atoms another calculation also reached, a fifth were over 10% lower with the rest in its lowest known form. RPBE's removal energies can be far below the others'. In one test each on Si, TiN and HfO₂, relaxing the slabs in RPBE at its own volume raised them by 1, 5 and 19% (up to 0.65 eV), which closed under a fifth of that difference. A second search, twice as hard and from another seed, ended over 0.05 eV a cell above or below the first in 3 of 78 plain overlayers, and in 33 of 76 rebuilt layers. Those 33 differed by a median 3% of the mean reaction energy (0.04 eV), and four by over 10%. On the same structures and one k-point, VASP differed from our DFT code by a mean 0.7% in both 173 reaction energies (0.01 eV) and 100 removal energies (0.03 eV). ", "doubts": ["Some of these results are doubtful; see the notes after them."], "lowest_structure_in_r²SCAN+rVV10": "The added atoms lie on the surface, and break none of its back bonds.", "reaction_energies_eV (negative is downhill)": [{"reaction": "1/2 F₂(g) → F(surface)", "mean_from_the_starting_surface": {"r²SCAN+rVV10": -4.71, "RPBE": -4.28, "rev-vdW-DF2": -4.44}, "methods_on_its_sign": "they agree"}, {"reaction": "F(g) → F(surface)", "mean_from_the_starting_surface": {"r²SCAN+rVV10": -5.57, "RPBE": -5.25, "rev-vdW-DF2": -5.61}, "methods_on_its_sign": "they agree"}, {"reaction": "HF(g) → F(surface) + 1/2 H₂(g)", "mean_from_the_starting_surface": {"r²SCAN+rVV10": -1.9, "RPBE": -1.58, "rev-vdW-DF2": -1.73}, "methods_on_its_sign": "they agree"}], "taking_off_an_atom": {"about": "The energy to take one atom of the surface into the gas, alone or with ligands from within 5 Å. PET-MAD-S ranked up to 12 unlike atoms that have enough within that reach, mostly with only their own and the nearest others, and DFT relaxed what the easiest of those left behind. That had no further search, so each value is an upper bound on its reaction's energy in this cell. A lone atom was taken from a modified site. Bonds and moves are net changes, since a like atom can drop into the hole. Only these products were tried.", "from_this_surface": [{"leaves_as": "WF(g)", "its_unpaired_electrons_in_r²SCAN+rVV10": 5, "energy_eV": {"r²SCAN+rVV10": 8.97, "RPBE": 7.9, "rev-vdW-DF2": 9.01}, "methods_on_the_sign": "they agree", "bonds_cut": {"W–W": 6}, "its_ligands": "It had 1 of its 1 ligand already.", "atoms_tried": 6, "largest_move_of_the_rest_Å": 0.21, "doubts": ["Some of these results are doubtful; see the notes after them."], "notes_on_the_results": {"doubts": ["It's magnetic in r²SCAN+rVV10 (6.3 μB over all atoms) but hardly or not at all in RPBE, so that may be r²SCAN's known excess of magnetism."]}}], "from_the_starting_surface": [{"leaves_as": "W(g)", "its_unpaired_electrons_in_r²SCAN+rVV10": 6, "energy_eV": {"r²SCAN+rVV10": 8.8, "RPBE": 7.91, "rev-vdW-DF2": 9.04}, "methods_on_the_sign": "they agree", "bonds_cut": {"W–W": 6}, "atoms_tried": 3, "largest_move_of_the_rest_Å": 0.24, "doubts": ["Some of these results are doubtful; see the notes after them."], "notes_on_the_results": {"doubts": ["It's magnetic in r²SCAN+rVV10 (6.3 μB over all atoms) but hardly or not at all in RPBE, so that may be r²SCAN's known excess of magnetism."]}}]}, "the_modified_layer": {"about": "All in r²SCAN+rVV10, as means over each group. For the surface's own atoms, two numbers are the values before and after the modification. Bonds are judged by distance. A back bond joins two of the starting surface's atoms, other than H and terminal groups, and counts as broken once it's 25% longer or another atom has gone into it. ICOHP (more negative for a stronger covalent bond, and not a bond energy) and the bond order ICOBI come from our DFT code's own, still provisional projection, and compare only between bonds of the same elements. Bader's charges are left out where their basins are in doubt. Löwdin's depend on the projection, and show only trends.", "added_atoms": [{"atoms": "1 F, bonded to 1 W", "height_over_those_Å": 1.88, "Bader_charge_e": -0.69, "Löwdin_charge_e": -0.46, "F–W": {"length_Å": 1.89, "ICOHP_eV": -5.91, "ICOBI": 0.66}}], "lowest_and_highest_added_atom_over_the_starting_top_Å": [1.99, 1.99], "mean_distance_to_the_nearest_like_added_atom_Å": {"F": 8.94}, "the_surface's_atoms": [{"atoms": "1 W, bonded to 1 F of the added atoms", "rise_Å": 0.11, "Bader_charge_e": [-0.11, 0.51], "change_of_Löwdin_charge_e": 0.39, "back_bonds_an_atom": {"before": 6.0, "kept": 6.0}, "kept_back_bonds": {"to": "W", "length_Å": [2.73, 2.781], "ICOHP_eV": [-2.53, -2.34], "ICOBI": [0.614, 0.558]}}], "broken_back_bonds_in_the_cell": 0, "the_cell's_net_and_summed_absolute_moments_μB": {"before": [5.12, 6.1], "after": [5.15, 6.1], "note": "5.8 of that last sum lies on the held atoms at the slab's back, and not in the modified layer."}}, "levels_eV": {"work_function_before_and_after": {"r²SCAN+rVV10": [4.43, 4.6], "RPBE": [4.17, 4.37], "rev-vdW-DF2": [4.57, 4.78]}, "its_change": {"r²SCAN+rVV10": 0.17, "RPBE": 0.2, "rev-vdW-DF2": 0.21}}, "other_structures": {"others_that_r²SCAN+rVV10_relaxed_to_within_0.01_to_0.2_eV_a_cell": 1, "some_with_other_sites_or_bonds (which needn't be the next lowest)": [{"r²SCAN+rVV10_energy_above_this_one_eV_a_cell": 0.0, "added_atoms": "1 F bonded to 2 W. Broken bonds of the surface's own: 0."}]}, "structure": {"about": "Relaxed in r²SCAN+rVV10, in Cartesian Å, and without its 32 deepest atoms.", "cell": [[8.942, 0.0, 0.0], [0.0, 8.942, 0.0], [0.0, 0.0, 29.0]], "added": ["F 2.19 4.48 13.36"], "others": ["W 2.00 4.47 11.48", "W 4.75 2.18 11.37", "W 4.75 6.76 11.37", "W 6.46 0.00 11.37", "W 6.44 4.47 11.36", "W 1.98 0.00 11.36", "W 0.23 6.72 11.35", "W 0.23 2.22 11.35", "W 4.42 4.47 9.91", "W 2.26 6.70 9.90", "W 2.26 2.24 9.90", "W 8.90 4.47 9.90", "W 6.74 6.70 9.89", "W 6.74 2.24 9.89", "W 4.44 8.94 9.89", "W 8.91 0.00 9.88", "W 4.48 2.24 8.31", "W 4.48 6.70 8.31", "W 2.22 4.47 8.30", "W 6.69 0.00 8.30", "W 2.22 0.00 8.30", "W 6.70 4.47 8.29", "W 0.02 2.24 8.29", "W 0.02 6.70 8.29"]}, "notes_on_the_results": {"doubts": ["It's magnetic in r²SCAN+rVV10 (6.1 μB over all atoms) but hardly or not at all in RPBE, so that may be r²SCAN's known excess of magnetism.", "Of the starting surface: It's magnetic in r²SCAN+rVV10 (6.1 μB over all atoms) but hardly or not at all in RPBE, so that may be r²SCAN's known excess of magnetism."]}, "run_times": ["r²SCAN+rVV10 relaxation of the starting surface in our DFT code, with other functionals' single points (56 atoms): 7,094 s on 16 vCPUs (AMD EPYC 9755).", "r²SCAN+rVV10 relaxations of a gas in our DFT code, with other functionals' single points, 6 runs (1 to 2 atoms): 29 to 1,881 s each on 8 vCPUs (AMD EPYC).", "r²SCAN+rVV10 relaxations with the treatment undone, in our DFT code (56 atoms): 942 s on 32 vCPUs (AMD EPYC).", "r²SCAN+rVV10 relaxations of the surfaces that products leave behind, in our DFT code, with other functionals' single points, 2 runs (55 atoms): 1,364 to 1,747 s each on 32 vCPUs (AMD EPYC).", "basin hopping on the learned potentials PET-MAD-XS and PET-MAD-S (1.6), 2 runs (57 atoms): 739 to 808 s each on 16 vCPUs (AMD EPYC).", "r²SCAN+rVV10 relaxations of a coverage's candidates in our DFT code, with other functionals' single points (57 atoms): 7,227 s on 32 vCPUs (AMD EPYC).", "relaxations with a learned potential, and not DFT (57 atoms): 1 s on one shared H100.", "a look for atoms to remove, on the learned potential PET-MAD-S (1.6): 36 s on 32 vCPUs (AMD EPYC 9755)."]}